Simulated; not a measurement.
{"series": "Ions by the loss of Cl from TaCl3Brₙ, in the gas", "what_changes": "the number of Br ligands, n", "about": "These values are gathered from the members' own records, and the series may have further members that aren't given here. A pair of members is compared in the methods that have both. The methods disagree on it if two put it in opposite orders, each by more than any stated margin, and it's otherwise too close to tell if one is within that margin. Signs are counted likewise. A percentage is null where the mean size is within the margin. Agreement between methods doesn't show that they're right.", "quantities": [{"quantity": "the threshold at 0 K of dissociative attachment, with the electron on what is lost, in eV", "methods_and_checks": ["A threshold is the least energy that an electron has to bring for the parts at rest, with no barrier or resonance calculated, and a negative one means that the step gives out energy. Single points in PySCF, in a triple-zeta basis with diffuse functions (quadruple zeta for CCSD(T)), on ωB97X-D3(BJ) structures, with a shared spin–orbit shift and, unless the value is vertical, zero-point energy. A member may never have been made. Each ion has the lowest form that any start reached. Other isomers weren't searched for, and may lie lower. Thresholds of attachment aren't checked against measurements."], "members": [{"member": "e⁻ + TaCl3 → TaCl2 + Cl⁻", "note": "The methods disagree on the spin of TaCl3: the triplet is lower in PBE0-D3(BJ), by up to 0.03 eV. The relaxed TaCl3 is taken as the singlet in every method. The methods disagree on the spin of TaCl2: the doublet is lower in ωB97M-V, by up to 0.03 eV. The relaxed TaCl2 is taken as the quartet in every method. Its own record has more doubts.", "ωB97M-V": 1.38, "PBE0-D3(BJ)": 1.23, "r²SCAN-D4": 1.34, "B2GP-PLYP-D3(BJ)": 1.36, "CCSD(T)": 1.27}, {"member": "e⁻ + TaCl3Br → TaCl2Br + Cl⁻", "note": "The methods disagree on the spin of TaCl2Br: the singlet is lower in ωB97M-V, by up to 0.04 eV. The relaxed TaCl2Br is taken as the triplet in every method.", "ωB97M-V": 0.86, "PBE0-D3(BJ)": 0.94, "r²SCAN-D4": 0.98, "B2GP-PLYP-D3(BJ)": 1.02, "CCSD(T)": 0.88}, {"member": "e⁻ + TaCl3Br2 → TaCl2Br2 + Cl⁻", "ωB97M-V": -0.12, "PBE0-D3(BJ)": 0.08, "r²SCAN-D4": 0.16, "B2GP-PLYP-D3(BJ)": 0.19, "CCSD(T)": 0.03}], "agreement": {"margin": 0.05, "all methods": {"on_each_member's_sign": {"agree": 2, "disagree": 1}, "on_each_pair's_order": {"agree": 3, "disagree": 0}}, "PBE0-D3(BJ) against ωB97M-V": {"on_each_member's_sign": {"agree": 2, "disagree": 1}, "on_each_pair's_order": {"agree": 3, "disagree": 0}, "mean_difference": 0.0433, "mean_absolute_difference_as_percent_of_the_mean_size": 18.2, "mean_absolute_difference_in_changes_between_members_as_percent_of_their_mean_size": 23.3}, "r²SCAN-D4 against ωB97M-V": {"on_each_member's_sign": {"agree": 2, "disagree": 1}, "on_each_pair's_order": {"agree": 3, "disagree": 0}, "mean_difference": 0.12, "mean_absolute_difference_as_percent_of_the_mean_size": 18.6, "mean_absolute_difference_in_changes_between_members_as_percent_of_their_mean_size": 21.3}, "B2GP-PLYP-D3(BJ) against ωB97M-V": {"on_each_member's_sign": {"agree": 2, "disagree": 1}, "on_each_pair's_order": {"agree": 3, "disagree": 0}, "mean_difference": 0.15, "mean_absolute_difference_as_percent_of_the_mean_size": 20.8, "mean_absolute_difference_in_changes_between_members_as_percent_of_their_mean_size": 22.0}, "CCSD(T) against ωB97M-V": {"on_each_member's_sign": {"agree": 2, "disagree": 0, "too_close_to_tell": 1}, "on_each_pair's_order": {"agree": 3, "disagree": 0}, "mean_difference": 0.02, "mean_absolute_difference_as_percent_of_the_mean_size": 11.9, "mean_absolute_difference_in_changes_between_members_as_percent_of_their_mean_size": 17.3}}}, {"quantity": "the threshold at 0 K of dissociative ionisation, in eV", "methods_and_checks": ["A threshold is the least energy that an electron has to bring for the parts at rest, with no barrier or resonance calculated, and a negative one means that the step gives out energy. Single points in PySCF, in a triple-zeta basis with diffuse functions (quadruple zeta for CCSD(T)), on ωB97X-D3(BJ) structures, with a shared spin–orbit shift and, unless the value is vertical, zero-point energy. A member may never have been made. Each ion has the lowest form that any start reached. Other isomers weren't searched for, and may lie lower. The check that follows covers only the members that are marked as within it. On 16 measured thresholds of dissociative ionisation (of halomethanes, three hydrides and three carbonyls), ωB97M-V is off by a mean of 0.25 eV (2.1%), which passes the limit of 3% that was set beforehand, as do its trends."], "members": [{"member": "e⁻ + TaCl3 → TaCl2⁺ + Cl + 2 e⁻", "note": "The methods disagree on the spin of TaCl3: the triplet is lower in PBE0-D3(BJ), by up to 0.03 eV. The relaxed TaCl3 is taken as the singlet in every method. In ωB97M-V, TaCl3 is a mixture of spins (⟨S²⟩ is 0.43, against 0.00 for a pure singlet), and no energy is corrected for that.", "ωB97M-V": 12.68, "PBE0-D3(BJ)": 12.51, "r²SCAN-D4": 12.61, "B2GP-PLYP-D3(BJ)": 12.58, "CCSD(T)": 12.61}, {"member": "e⁻ + TaCl3Br → TaCl2Br⁺ + Cl + 2 e⁻", "ωB97M-V": 11.91, "PBE0-D3(BJ)": 11.85, "r²SCAN-D4": 11.85, "B2GP-PLYP-D3(BJ)": 11.82, "CCSD(T)": 11.78}, {"member": "e⁻ + TaCl3Br2 → TaCl2Br2⁺ + Cl + 2 e⁻", "ωB97M-V": 10.62, "PBE0-D3(BJ)": 10.59, "r²SCAN-D4": 10.61, "B2GP-PLYP-D3(BJ)": 10.56, "CCSD(T)": 10.55}], "agreement": {"margin": 0.05, "all methods": {"on_each_member's_sign": {"agree": 3, "disagree": 0}, "on_each_pair's_order": {"agree": 3, "disagree": 0}}, "PBE0-D3(BJ) against ωB97M-V": {"on_each_member's_sign": {"agree": 3, "disagree": 0}, "on_each_pair's_order": {"agree": 3, "disagree": 0}, "mean_difference": -0.0867, "mean_absolute_difference_as_percent_of_the_mean_size": 0.7, "mean_absolute_difference_in_changes_between_members_as_percent_of_their_mean_size": 6.8}, "r²SCAN-D4 against ωB97M-V": {"on_each_member's_sign": {"agree": 3, "disagree": 0}, "on_each_pair's_order": {"agree": 3, "disagree": 0}, "mean_difference": -0.0467, "mean_absolute_difference_as_percent_of_the_mean_size": 0.4, "mean_absolute_difference_in_changes_between_members_as_percent_of_their_mean_size": 2.9}, "B2GP-PLYP-D3(BJ) against ωB97M-V": {"on_each_member's_sign": {"agree": 3, "disagree": 0}, "on_each_pair's_order": {"agree": 3, "disagree": 0}, "mean_difference": -0.0833, "mean_absolute_difference_as_percent_of_the_mean_size": 0.7, "mean_absolute_difference_in_changes_between_members_as_percent_of_their_mean_size": 1.9}, "CCSD(T) against ωB97M-V": {"on_each_member's_sign": {"agree": 3, "disagree": 0}, "on_each_pair's_order": {"agree": 3, "disagree": 0}, "mean_difference": -0.09, "mean_absolute_difference_as_percent_of_the_mean_size": 0.8, "mean_absolute_difference_in_changes_between_members_as_percent_of_their_mean_size": 2.9}}}, {"quantity": "the threshold at 0 K of dissociative attachment, with the electron on what remains, in eV", "methods_and_checks": ["A threshold is the least energy that an electron has to bring for the parts at rest, with no barrier or resonance calculated, and a negative one means that the step gives out energy. Single points in PySCF, in a triple-zeta basis with diffuse functions (quadruple zeta for CCSD(T)), on ωB97X-D3(BJ) structures, with a shared spin–orbit shift and, unless the value is vertical, zero-point energy. A member may never have been made. Each ion has the lowest form that any start reached. Other isomers weren't searched for, and may lie lower. Thresholds of attachment aren't checked against measurements."], "members": [{"member": "e⁻ + TaCl3 → TaCl2⁻ + Cl", "note": "The methods disagree on the spin of TaCl3: the triplet is lower in PBE0-D3(BJ), by up to 0.03 eV. The relaxed TaCl3 is taken as the singlet in every method. The methods disagree on the spin of TaCl2⁻: the singlet is lower in r²SCAN-D4, by up to 0.10 eV. The relaxed TaCl2⁻ is taken as the triplet in every method. Its own record has more doubts.", "ωB97M-V": 3.26, "PBE0-D3(BJ)": 3.41, "r²SCAN-D4": 3.71, "B2GP-PLYP-D3(BJ)": 3.31, "CCSD(T)": 3.17}, {"member": "e⁻ + TaCl3Br → TaCl2Br⁻ + Cl", "ωB97M-V": 2.92, "PBE0-D3(BJ)": 2.92, "r²SCAN-D4": 3.08, "B2GP-PLYP-D3(BJ)": 3.09, "CCSD(T)": 2.88}, {"member": "e⁻ + TaCl3Br2 → TaCl2Br2⁻ + Cl", "ωB97M-V": 1.39, "PBE0-D3(BJ)": 1.66, "r²SCAN-D4": 1.88, "B2GP-PLYP-D3(BJ)": 1.84, "CCSD(T)": 1.58}], "agreement": {"margin": 0.05, "all methods": {"on_each_member's_sign": {"agree": 3, "disagree": 0}, "on_each_pair's_order": {"agree": 3, "disagree": 0}}, "PBE0-D3(BJ) against ωB97M-V": {"on_each_member's_sign": {"agree": 3, "disagree": 0}, "on_each_pair's_order": {"agree": 3, "disagree": 0}, "mean_difference": 0.14, "mean_absolute_difference_as_percent_of_the_mean_size": 5.5, "mean_absolute_difference_in_changes_between_members_as_percent_of_their_mean_size": 14.4}, "r²SCAN-D4 against ωB97M-V": {"on_each_member's_sign": {"agree": 3, "disagree": 0}, "on_each_pair's_order": {"agree": 3, "disagree": 0}, "mean_difference": 0.367, "mean_absolute_difference_as_percent_of_the_mean_size": 14.5, "mean_absolute_difference_in_changes_between_members_as_percent_of_their_mean_size": 17.6}, "B2GP-PLYP-D3(BJ) against ωB97M-V": {"on_each_member's_sign": {"agree": 3, "disagree": 0}, "on_each_pair's_order": {"agree": 3, "disagree": 0}, "mean_difference": 0.223, "mean_absolute_difference_as_percent_of_the_mean_size": 8.9, "mean_absolute_difference_in_changes_between_members_as_percent_of_their_mean_size": 21.4}, "CCSD(T) against ωB97M-V": {"on_each_member's_sign": {"agree": 3, "disagree": 0}, "on_each_pair's_order": {"agree": 3, "disagree": 0}, "mean_difference": 0.02, "mean_absolute_difference_as_percent_of_the_mean_size": 4.2, "mean_absolute_difference_in_changes_between_members_as_percent_of_their_mean_size": 15.0}}}]}